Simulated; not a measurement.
{"formula": "RbPd2S3", "space_group": "R-3m", "property": "electric field gradients and quadrupole couplings", "method": {"name": "r²SCAN", "program": "dft", "known_error": "In our tests on 74 crystals, 83 quadrupole couplings of various elements lay typically 10% from the measured ones, and within 25% four times in five, though small ones can be far off."}, "notes": ["The gradients are for atoms at rest. Vzz is the tensor's principal value of largest size. A coupling is the size of eQVzz/h, for the isotope's tabulated quadrupole moment Q (Stone, IAEA, INDC(NDS)-0833, 2021). A site's number counts its element's sites in the structure's order.", "The remaining notes are on the crystal's structure and ground state.", "The gap in r²SCAN is typically 20 to 30% too narrow, by our tests."], "caution": "Some of these results are doubtful; see the notes after them.", "structure": {"cell": {"a": 7.005, "c": 20.395}, "sites": [["Rb", "6c", 0, 0, 0.1942], ["Pd", "3a", 0, 0, 0], ["Pd", "9e", 0.5, 0, 0], ["S", "18h", 0.1633, 0.8367, 0.6068]], "relaxed_in": "r²SCAN", "starting_structure": "a calculated one from the Alexandria database"}, "values": {"sites": {"Rb": {"Vzz_1e21_V_per_m2": -3.9, "asymmetry": 0.0, "Vzz_axis": "along c", "isotope": "87Rb", "quadrupole_coupling_size_MHz": 12.6, "highest_NQR_line_MHz": 6.29}, "Pd1": {"Vzz_1e21_V_per_m2": null}, "Pd2": {"Vzz_1e21_V_per_m2": null}, "S": {"Vzz_1e21_V_per_m2": -4.18, "asymmetry": 0.62, "isotope": "33S", "quadrupole_coupling_size_MHz": 7.02, "highest_NQR_line_MHz": 3.73}}}, "ground_state": {"method": "r²SCAN", "program": "dft", "energy_above_hull_meV_per_atom": 0, "magnetic_order": "none"}, "notes_on_the_results": {"notes": ["In 10²¹ V/m², Vzz comes out as +2.69 (asymmetry 0.00) at Pd1 and −1.5 (asymmetry 0.87) at Pd2. That isn't given as a value, since it's what is left of large parts that cancel, on which our codes have disagreed.", "Where the asymmetry is near 1, Vzz's sign and axis say little."]}, "run_times": {"this_property": ["r²SCAN single point with electric field gradients (12 atoms, 162 k-points): 28 s on 4 vCPUs (Intel Xeon)."]}}